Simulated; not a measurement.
{"formula": "Co2TeSe3", "space_group": "C2/m", "property": "one free layer's structure and bands, and the energy to peel it off the crystal", "method": {"name": "r²SCAN+rVV10", "program": "dft", "known_error": "In our tests its exfoliation energies lay within the wide scatter of measurements for three crystals and 35% under the one measurement for a fourth, and of gapless layers only graphene has been compared, whose work function it put 0.3 eV too low."}, "notes": ["Energies are for each Å² that the layer has in the crystal.", "The layer's values leave out spin–orbit coupling.", "The shortest contact between the crystal's layers is Se–Se.", "The layer was relaxed with about 14 Å of vacuum between its images, keeping its symmetry, and wasn't tested for distortions or unstable vibrations. Its cell is converged to about 0.3% by its stress, with any steps made between relaxations in fixed cells.", "The space group and the ground state are the bulk crystal's, as are the sizes of the errors in the later notes, though their warnings about the method hold for the layer too."], "structure": {"free_layer": {"layer_group_in_its_standard_setting": "p2_1/m11", "cell": {"a": 3.372, "b": 11.636, "gamma": 90.0}, "columns": ["element", "x", "y", "height_Å"], "atoms": [["Co", 0.75, 0.3896, -0.125], ["Co", 0.25, 0.1181, -0.049], ["Co", 0.75, 0.8819, 0.049], ["Co", 0.25, 0.6104, 0.125], ["Te", 0.75, 0.2133, -1.629], ["Te", 0.25, 0.7867, 1.629], ["Se", 0.25, 0.4654, -1.496], ["Se", 0.25, 0.9507, -1.351], ["Se", 0.75, 0.7058, -1.147], ["Se", 0.25, 0.2942, 1.147], ["Se", 0.75, 0.0493, 1.351], ["Se", 0.75, 0.5346, 1.496]], "relaxed_in": "r²SCAN+rVV10"}, "bulk_crystal": {"cell": {"a": 12.174, "b": 3.525, "c": 12.194, "beta": 119.51}, "sites": [["Co", "4i", 0.2438, 0, 0.1188], ["Co", "4i", 0.2486, 0, 0.614], ["Te", "4i", 0.1152, 0, 0.2286], ["Se", "4i", 0.1451, 0, 0.7384], ["Se", "4i", 0.3686, 0, 0.0201], ["Se", "4i", 0.3722, 0, 0.516]], "relaxed_in": "r²SCAN+rVV10", "starting_structure": "a calculated one from the Alexandria database"}}, "values": {"exfoliation_energy_meV_per_Å2": 33.8, "exfoliation_energy_meV_per_atom": 121, "exfoliation_energy_without_relaxing_the_layer_meV_per_Å2": 46.6, "layer_band_gap_eV": 0.0, "layer_states_at_fermi_level_per_eV_per_atom": 0.49, "layer_work_function_eV": 5.38, "layer_magnetic_order": "none", "layer_thickness_between_outermost_nuclei_Å": 3.26, "layer_strain_when_freed_percent": {"least": -4.6, "greatest": -4.3}, "layer_spacing_in_the_crystal_Å": 5.3, "shortest_contact_between_layers_Å": 3.32}, "ground_state": {"method": "r²SCAN+rVV10", "program": "dft", "energy_above_hull_meV_per_atom": 51, "magnetic_order": "none"}, "run_times": {"this_property": ["r²SCAN+rVV10 single point, 13 runs (12 atoms): from 12 s (85 k-points, cell with vacuum) to 2.8 min (1,040 k-points) on 16 vCPUs, summing to 15 min.", "r²SCAN+rVV10 relaxation in a fixed cell, 9 runs (12 atoms, 80 k-points, cell with vacuum): from 19 s (4 steps) to 1.7 min (spin-polarised, 9 steps) on 16 vCPUs, summing to 6.3 min.", "r²SCAN+rVV10 single point with band energies (12 atoms, 85 k-points, bands at 116 k-points, cell with vacuum): 60 s on 16 vCPUs (Intel Xeon).", "Together these used 5.9 vCPU-hours."]}}